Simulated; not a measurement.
{"formula": "Zn3Al2Te6", "space_group": "R3", "property": "Seebeck coefficient against doping and temperature", "of": {"carriers": "electrons"}, "method": {"name": "Boltzmann equation at a constant relaxation time, on HSE06's bands with spin–orbit coupling, as our own script fitted them to its levels and r²SCAN's", "program": "The DFT code and BoltzTraP2 26.3.1", "known_error": "In our only tests with gaps over 1 eV in r²SCAN, on three oxides and TiCoSb, whose gaps reach 2.2 eV, it fell short of all 14 measured coefficients, typically by a third."}, "notes": ["BoltzTraP2 interpolated the bands from 416 k-points that symmetry leaves distinct, and misses further points near the edges by about 4 meV.", "Each mass is that of one parabolic band with as many electrons and the same conductivity or Seebeck coefficient.", "The values without an axis are for grains of all orientations side by side.", "While one sign of carrier conducts, the coefficient depends on how the relaxation time changes with energy, and not on its length. The second set of values has scattering in proportion to the density of states, which in doped crystals missed measurements by more, nearly always falling short, and sometimes had the wrong sign.", "The highest power factor is sought among the dopings of 10¹⁷ to 10²¹ per cm³ that give the coefficient the carriers' own sign, and leave the Fermi level within 0.5 eV of the gap.", "Doping only moves the Fermi level in the static crystal's bands, which is crude at 10²¹ per cm³. Phonon drag and polarons are left out, and whether the crystal can be so doped or so heated isn't calculated.", "The remaining notes are on the crystal's structure and ground state.", "The gap in r²SCAN+rVV10 is typically 20 to 30% too narrow, by our tests.", "With spin–orbit coupling a gap in r²SCAN+rVV10 is usually too narrow, so it needn't be nearer the real one than the gap without."], "values": {"net_doping_per_cm3": [1e+18, 1e+19, 1e+20, 1e+21], "seebeck_coefficient_microvolt_per_K": {"300 K": [-636, -438, -247, -74], "600 K": [-710, -512, -314, -122], "900 K": [-748, -549, -351, -156]}, "seebeck_coefficient_with_scattering_by_density_of_states_microvolt_per_K": {"300 K": [-564, -368, -189, -78], "600 K": [-680, -482, -288, -115], "900 K": [-726, -528, -331, -141]}, "seebeck_coefficient_by_axis_microvolt_per_K": {"a": {"300 K": [-649, -451, -259, -81], "600 K": [-720, -522, -324, -128], "900 K": [-754, -555, -357, -160]}, "c": {"300 K": [-602, -404, -211, -35], "600 K": [-669, -471, -273, -86], "900 K": [-715, -517, -319, -136]}}, "conductivity_over_relaxation_time_1e18_per_ohm_m_s": {"300 K": [0.054, 0.54, 5.3, 47], "600 K": [0.048, 0.48, 4.8, 44], "900 K": [0.044, 0.44, 4.4, 41]}, "conductivity_over_relaxation_time_by_axis_1e18_per_ohm_m_s": {"a": {"300 K": [0.06, 0.6, 6.0, 59], "600 K": [0.059, 0.59, 5.8, 56], "900 K": [0.056, 0.56, 5.6, 54]}, "c": {"300 K": [0.043, 0.43, 4.0, 22], "600 K": [0.028, 0.28, 2.7, 18], "900 K": [0.022, 0.22, 2.1, 17]}}, "fermi_level_above_the_conduction_band_bottom_eV": {"300 K": [-0.12, -0.06, 0.0, 0.11], "600 K": [-0.3, -0.18, -0.06, 0.1], "900 K": [-0.5, -0.32, -0.14, 0.08]}, "conductivity_mass_in_electron_masses": {"300 K": [0.52, 0.52, 0.53, 0.6], "600 K": [0.58, 0.58, 0.59, 0.64], "900 K": [0.63, 0.63, 0.64, 0.68]}, "seebeck_mass_in_electron_masses": {"300 K": [3.0, 3.0, 3.1, 2.5], "600 K": [2.7, 2.7, 2.6, 2.3], "900 K": [2.4, 2.4, 2.4, 2.2]}, "highest_power_factor_over_relaxation_time_1e10_W_per_m_K2_s": {"300 K": 41, "600 K": 73, "900 K": 100}, "doping_at_that_power_factor_per_cm3": {"300 K": 3e+20, "600 K": 5e+20, "900 K": 8e+20}, "seebeck_coefficient_at_that_power_factor_microvolt_per_K": {"300 K": -156, "600 K": -175, "900 K": -175}, "gap_of_these_bands_eV": 2.24}, "structure": {"cell": {"a": 7.369, "c": 20.896}, "sites": [["Zn", "9b", 0.0055, 0.3155, 0], ["Al", "3a", 0, 0, 0.1639], ["Al", "3a", 0, 0, 0.4994], ["Te", "3a", 0, 0, 0.2908], ["Te", "3a", 0, 0, 0.6264], ["Te", "3a", 0, 0, 0.9464], ["Te", "9b", 0.0126, 0.3449, 0.4595]], "relaxed_in": "r²SCAN+rVV10", "starting_structure": "a calculated one, made by putting other elements into a structure from the Materials Project or the Crystallography Open Database and relaxing it with the learned potential PET-OMat"}, "ground_state": {"method": "r²SCAN+rVV10", "program": "dft", "energy_above_hull_meV_per_atom": 19, "magnetic_order": "none"}, "notes_on_the_results": {"notes": ["The bands are r²SCAN's, corrected by a fit to HSE06's own levels at 58 k-points. Near the edges the fit misses a point that is left out of it by about 9 meV, on average.", "The bands have a gap of 2.24 eV, against a gap of 1.91 eV in r²SCAN with spin–orbit coupling.", "Within 0.3 eV of their bottom, the conduction bands have minima at a point near k = (0.52, −0.03, 0.1) (6 valleys, in one spin–orbit branch), at a point near k = (0.52, −0.03, 0.1) (6 valleys, in one spin–orbit branch, 0.02 eV higher), at Γ (one valley, 0.03 eV higher), at Γ (one valley, 0.10 eV higher) and further off at other points. Here k is in the reciprocal axes of the conventional cell. Valleys with a barrier of under 15 meV between them count as one. Where the coupling parts the spins, a valley that is named for a point may lie beside it."]}, "run_times": {"this_property": ["r²SCAN single point, 2 runs (11 atoms): 10 s (3×3×3 k-mesh) and 20 s (5×5×5 k-mesh) on 4 vCPUs (AMD EPYC).", "r²SCAN single point with band energies, 3 runs (11 atoms, 3×3×3 k-mesh): from 16 s (bands at 18 k-points) to 32 s (bands at 50 k-points) on 4 vCPUs (AMD EPYC), summing to 64 s.", "r²SCAN+SOC single point with band energies, 9 runs (11 atoms, 3×3×3 k-mesh): from 9 s (bands at 4 k-points) to 55 s (bands at 85 k-points) on 16 vCPUs, summing to 4.5 min.", "Gaussian-process model of a hybrid's correction to the bands, 5 runs: 2 to 4 s each on 4 vCPUs (AMD EPYC), summing to 17 s.", "HSE06+SOC single point with band energies, 5 runs (11 atoms, 16 k-points, light settings): from 92 s (bands at 9 k-points) to 6.5 min (bands at 12 k-points) on 32 vCPUs, summing to 19 min.", "BoltzTraP2, band interpolation and Boltzmann transport (11 atoms, 18 bands, 416 irreducible k-points): 22 s on 4 vCPUs (AMD EPYC).", "BoltzTraP2, band interpolation and search for valleys (11 atoms, 18 bands, 416 irreducible k-points): 15 s on 4 vCPUs (AMD EPYC).", "Together these used 11 vCPU-hours."]}}